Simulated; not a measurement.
{"formula": "NaYPd6O8", "space_group": "Pm-3", "property": "plasma frequency and Fermi velocity", "method": {"name": "r²SCAN", "program": "The DFT code and BoltzTraP2 26.3.1", "known_error": "In our tests on 28 metals, its plasma frequencies missed the measured ones by 13% in the median and were mostly too high, most of all in the magnets Fe and FeSn, at 1.7 and 2.6 times the measured."}, "notes": ["BoltzTraP2 interpolated the bands from 425 irreducible k-points. The sums over the Fermi surface are at 300 K, without spin–orbit coupling. The plasma frequency is Drude's, unscreened. All electrons are taken to have one mean free path λ, which isn't calculated. Correlations that make electrons heavier are left out."], "caution": "Some of these results are doubtful; see the notes after them.", "structure": {"cell": {"a": 5.754}, "sites": [["Na", "1a", 0, 0, 0], ["Y", "1b", 0.5, 0.5, 0.5], ["Pd", "6f", 0.2489, 0, 0.5], ["O", "8i", 0.2586, 0.2586, 0.2586]], "relaxed_in": "r²SCAN", "starting_structure": "a calculated one from the Materials Project"}, "values": {"plasma_frequency_eV": 1.04, "rms_fermi_velocity_1e5_m_per_s": 1.81, "resistivity_times_mean_free_path_1e-16_ohm_m2": 91.3}, "ground_state": {"method": "r²SCAN", "program": "dft", "energy_above_hull_meV_per_atom": 0, "magnetic_order": "none"}, "notes_on_the_results": {"notes": ["On their own k-mesh, these sums have 0.15 states per eV and atom at the Fermi level.", "In this method it has few carriers, whose number rests on a slight overlap of the bands, so these figures are only rough.", "The remaining notes are on the crystal's structure and ground state.", "The ground state's bands, in r²SCAN, touch or overlap only slightly, and that functional can close a real gap."]}, "run_times": {"this_property": ["r²SCAN single point with band energies (16 atoms, 250 k-points, bands at 35 k-points): 22 s on 4 vCPUs (AMD EPYC).", "r²SCAN single point with band energies, 6 runs (16 atoms, 250 k-points): from 10 s (bands at 69 k-points) to 38 s (bands at 320 k-points) on 16 vCPUs, summing to 2.3 min.", "BoltzTraP2, band interpolation and Boltzmann transport, 4 runs (16 atoms, 4 bands): from 2 s (35 irreducible k-points) to 4 s (425 irreducible k-points) on 4 vCPUs (AMD EPYC), summing to 10 s.", "Together these used 39 vCPU-minutes."]}}